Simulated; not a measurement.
{"formula": "La8Bi5Te", "space_group": "I-4", "property": "relaxed structure and formation energy", "method": {"name": "r²SCAN+rVV10", "program": "our DFT code", "known_error": "On compounds with a large volume per atom in our tests, it missed measured formation enthalpies by 0.06 eV per atom and volumes by 1.7% on average. Its competing phases and elements may have used any of our builds. Put on one zero, their energies agreed within 0.13 meV per atom in nine of ten, but about one magnetic run in fifty ended in another state."}, "notes": ["A learned potential took the relaxation's first steps, and DFT finished it. No distortion of lower symmetry was looked for, except any that an order of spins or orbitals brings, so the crystal may be unstable against one.", "The values with spin–orbit coupling rest on a further run, with no atom moved and the spins started along c. All the others leave it out. In our tests on six compounds, our DFT code and VASP differed by 0.01 eV per atom on average in the coupling's effect on the formation energy.", "The hull is built from a list of measured and predicted phases of these elements, in the same method. Most of those were relaxed by a learned potential and then loosely by DFT, which in a few left the potential's cell as it was.", "Without spin–orbit coupling, which lowers free atoms of Tl, Pb, Bi and Po, the cohesive energy is too high.", "The states at the Fermi level are averaged over about 0.1 eV.", "A label such as La1 counts that element's sites, in the structure's order.", "The formation energy is relative to double hcp La, rhombohedral Bi and trigonal Te.", "Our list of phases has no other structure of this formula, so none was compared."], "caution": "Some of these results are doubtful; see the notes after them.", "values": {"formation_energy_eV_per_atom": -1.192, "energy_above_hull_meV_per_atom": 44, "cohesive_energy_eV_per_atom": 4.7, "band_gap_eV": 0.0, "states_at_fermi_level_per_eV_per_atom": 0.97, "unenhanced_sommerfeld_coefficient_mJ_per_K2_per_mol_of_atoms": 2.28, "density_g_per_cm3": 8.05, "volume_Å3_per_atom": 33.63, "magnetic_order": "ferromagnetic", "kind_of_order_is_decided_in_this_method": false, "net_moment_μB_per_formula_unit": 3.6, "formation_energy_with_spin_orbit_eV_per_atom": -1.175, "band_gap_with_spin_orbit_eV": 0.0, "states_at_fermi_level_with_spin_orbit_per_eV_per_atom": 0.97, "dimensions_of_bonding": 3, "is_polar": false, "nearest_neighbours_Å": {"La–Te": 3.23, "La–Bi": 3.26}, "neighbours": {"La1": "5 Bi at 3.26 to 3.54 Å, 1 Te at 3.53 Å and 3 La (1 at 3.75 and 2 at 3.77 Å)", "La2": "1 Te at 3.23 Å, 5 Bi at 3.27 to 3.54 Å and 3 La (1 at 3.75, 1 at 3.77 and 1 at 3.85 Å)", "Bi1": "8 La (4 at 3.26 and 4 at 3.54 Å)", "Bi2": "8 La at 3.27 to 3.54 Å", "Te": "8 La (4 at 3.23 and 4 at 3.53 Å)"}, "lowest_mixture_of_other_formulas": [{"formula": "La4Bi3Te", "space_group": "I4/mmm", "share_of_atoms": 0.571, "formation_energy_eV_per_atom": -1.465, "structure_is_from": "Alexandria"}, {"formula": "La2Bi", "space_group": "I4/mmm", "share_of_atoms": 0.429, "formation_energy_eV_per_atom": -0.93, "structure_is_from": "the Materials Project"}], "energy_above_that_mixture_meV_per_atom": 44}, "structure": {"cell": {"a": 9.791, "c": 9.824}, "sites": [["La", "8g", 0.0703, 0.321, 0.9458], ["La", "8g", 0.073, 0.1828, 0.3022], ["Bi", "2a", 0, 0, 0], ["Bi", "8g", 0.1231, 0.2478, 0.6251], ["Te", "2c", 0, 0.5, 0.25]], "relaxed_in": "r²SCAN+rVV10", "before_relaxation": {"source": "a calculated one from the Alexandria database", "space_group": "I-4", "cell": {"a": 9.826, "c": 9.863}, "sites": [["La", "8g", 0.0711, 0.322, 0.9467], ["La", "8g", 0.0733, 0.183, 0.3017], ["Bi", "2a", 0, 0, 0], ["Bi", "8g", 0.123, 0.2479, 0.6253], ["Te", "2c", 0, 0.5, 0.25]]}}, "notes_on_the_results": {"notes": ["The relaxed crystal is itself among the listed phases, one from Alexandria.", "The magnetic order is undecided, since the lowest states are too close to rank with confidence. DFT often gives a metal weak moments that the real one lacks, so this one's may not be real."]}, "run_times": {"relaxation_and_ground_state": ["The learned potential PET-MAD, first guess at the structure, which DFT may not use (14 atoms): 11 s on 4 vCPUs (AMD EPYC).", "Our DFT code, r²SCAN+rVV10 single point, 2 runs (14 atoms): 20 s (72 k-points, light settings) and 47 s (3×3×3 k-mesh, spin-polarised) on 4 vCPUs (AMD EPYC).", "Our DFT code, r²SCAN+rVV10 single point, 44 runs: from 17 s to 2.3 min (both of those: 14 atoms, 72 k-points, spin-polarised, light settings) on 16 vCPUs (AMD EPYC), summing to 45 min.", "Our DFT code, r²SCAN+rVV10 relaxation (14 atoms, 96 k-points, spin-polarised, 5 steps): 73 s on 16 vCPUs (AMD EPYC).", "Our DFT code, r²SCAN+rVV10 single point with band energies (14 atoms, 192 k-points, bands at 89 k-points, spin-polarised): 2.0 min on 16 vCPUs (AMD EPYC).", "Our DFT code, r²SCAN+rVV10 single point with density of states (14 atoms, 45 k-points, 360-point k-mesh for the density of states, spin-polarised): 44 s on 16 vCPUs (AMD EPYC).", "Our DFT code, r²SCAN+rVV10+SOC single point with density of states (14 atoms, 45 k-points, 360-point k-mesh for the density of states): 2.1 min on 16 vCPUs (AMD EPYC).", "Together these used 14 vCPU-hours."]}}